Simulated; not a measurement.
{"formula": "Sn3GeTe4", "space_group": "P4/mmm", "property": "surface energy and work function", "of": {"face": "(1 0 0)", "terminations": ["half a plane of Sn2Te2, with SnGeTe2 at 2.21 Å beneath it as cut", "half a plane of Sn2Te2, with SnGeTe2 at 2.21 Å beneath it as cut"]}, "method": {"name": "r²SCAN+rVV10 on a slab", "program": "dft", "known_error": "In our r²SCAN tests, work functions were 0.2 eV too low on average and up to 0.7 (37 faces of 16 crystals), and five elements' mean surface energies within 21% of measurement; compounds' are untested."}, "notes": ["The surface stress is rough: in our test on one face of a metal, it went from 0.8 to 1.9 N/m with the mesh and the thickness.", "The cut leaves half of one plane on each side, and a face that ends in a whole plane can have very different values.", "The cut breaks 14.5 Sn–Te (3.08 to 3.15 Å) and 3.6 Ge–Te (3.12 Å) bonds per nm², for the two new faces together.", "The slab's two sides end in the same planes, but their atoms may lie differently, so its energy and stress are their means, and any pair of numbers has one for each.", "The slab is bare and stoichiometric. A learned potential (PET-OMat) chose its cut and starting positions, from which r²SCAN+rVV10 relaxed it, with its middle held. A reconstruction may have been missed, and no other thickness was tried.", "The values leave out spin–orbit coupling."], "caution": "Some of these results are doubtful; see the notes after them.", "values": {"mean_surface_energy_J_per_m2": 0.47, "work_function_eV": null, "mean_tensile_surface_stress_averaged_over_directions_N_per_m": 0.3, "outer_atoms_move_out_from_slab_middle_A": [{"Sn": -0.13, "Te": -0.27}, {"Sn": -0.01, "Te": 0.09}]}, "structure": {"cell": {"a": 4.416, "c": 12.463}, "sites": [["Sn", "1a", 0, 0, 0], ["Sn", "2h", 0.5, 0.5, 0.2531], ["Ge", "1b", 0, 0, 0.5], ["Te", "1c", 0.5, 0.5, 0], ["Te", "1d", 0.5, 0.5, 0.5], ["Te", "2g", 0, 0, 0.2581]], "relaxed_in": "r²SCAN+rVV10", "starting_structure": "a calculated one from the Alexandria database", "slab": {"atoms": 24, "thickness_A": 13.2, "surface_cell": {"a": 4.42, "b": 12.46, "gamma": 90.0}}}, "ground_state": {"method": "r²SCAN+rVV10", "program": "dft", "energy_above_hull_meV_per_atom": 31, "magnetic_order": "none"}, "notes_on_the_results": {"notes": ["The crystal has next to no gap, but the slab has one of 0.30 eV, and its Fermi level is taken at the middle of that. So its levels are unreliable, and aren't given as values.", "Another cut of this face gives 0.42 J/m², as the mean of its two sides.", "The remaining notes are on the crystal's structure and ground state.", "The ground state's bands, in r²SCAN+rVV10, touch or overlap only slightly, and that functional can close a real gap."]}, "run_times": {"this_property": ["The learned potential PET-OMat, first guess at the structure, which DFT may not use (8 atoms): 10 s on 4 vCPUs (AMD EPYC).", "The learned potential PET-OMat, screening and relaxations of candidate slabs, 3 runs (at most 112 atoms): from 34 s (1 face) to 3.0 min (14 faces) on 16 vCPUs, summing to 4.2 min.", "r²SCAN+rVV10 relaxation in a fixed cell, 6 runs (cell with vacuum): from 11 s (8 atoms, 81 k-points, 4 steps) to 67 s (24 atoms, 27 k-points, 8 steps) on 16 vCPUs, summing to 3.6 min.", "r²SCAN+rVV10 single point, 2 runs (8 atoms, 169 k-points, cell with vacuum): 24 s each on 4 vCPUs (AMD EPYC).", "r²SCAN+rVV10 single point, 8 runs: from 10 s (8 atoms, 1,014 k-points) to 48 s (24 atoms, 65 k-points, cell with vacuum) on 16 vCPUs (AMD EPYC), summing to 4.0 min.", "r²SCAN+rVV10 single point with band energies, 6 runs (cell with vacuum): from 10 s (8 atoms, 169 k-points, bands at 23 k-points) to 81 s (24 atoms, 65 k-points, bands at 21 k-points) on 16 vCPUs (AMD EPYC), summing to 4.1 min.", "Together these used 4.3 vCPU-hours.", "These runs were for 6 cuts of its faces together."]}}